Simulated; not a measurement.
{"formula": "LiPaI4", "space_group": "C2/m", "property": "one free layer's structure and bands, and the energy to peel it off the crystal", "method": {"name": "r²SCAN+rVV10, with HSE06 for the gap that is marked so", "program": "dft", "known_error": "Layers with moments or a Hubbard U are all but untested against measurement, and in our tests of r²SCAN+rVV10 on others its exfoliation energies lay within the wide scatter of measurements for three crystals and 35% under the one measurement for a fourth, the gaps of 11 monolayers were on average a fifth narrower than tunnelling spectra give on a substrate (which itself narrows them), and the ionisation energies of three dichalcogenides were within 0.15 eV of the usual values on a substrate, so that with the narrow gaps their affinities came out 0.4 to 0.6 eV too large, while wide-gap BN's ionisation energy was 1.5 eV too small. Those tests were all without HSE06."}, "notes": ["X lies along the layer's a, and Y along its b.", "The f electrons may fill other orbitals in each run in HSE06 or with spin–orbit coupling, which isn't checked, so those gaps are less sure.", "The layer's other figures leave out spin–orbit coupling.", "The free layer keeps the order of spins that it has within the crystal, and no other was tried.", "The shortest contact between the crystal's layers is I–I.", "The layer was relaxed with about 14 Å of vacuum between its images, keeping its symmetry, and wasn't tested for distortions or unstable vibrations. Its cell is converged to about 0.3% by its stress, with any steps made between relaxations in fixed cells.", "The space group and the ground state are the bulk crystal's, as are the sizes of the errors in the later notes, though their warnings about the method hold for the layer too.", "The remaining notes are on the crystal's structure and ground state.", "Few compounds of Pa have been made, so a missing competing phase is likelier than usual.", "A partly filled 5f shell has several states in r²SCAN, and a calculation can end in one that is up to 0.1 eV per atom above the lowest, with another gap and another ranking of the magnetic orders.", "r²SCAN puts the filled 5f levels of protactinium too high and the empty ones too low, so the real gap may be much wider than r²SCAN's, as it was by 1.5 to 2 eV in our tests of three dioxides.", "With spin–orbit coupling a gap in r²SCAN+rVV10 is usually too narrow, so it needn't be nearer the real one than the gap without.", "r²SCAN+rVV10 can choose the wrong magnetic order, or give one to a crystal that really has none."], "caution": "Some of these results are doubtful; see the notes after them.", "structure": {"free_layer": {"layer_group_in_its_standard_setting": "p2/m11", "cell": {"a": 4.136, "b": 7.618, "gamma": 90.0}, "columns": ["element", "x", "y", "height_Å", "moment_within_its_sphere_μB"], "atoms": [["Li", 0.0, 0.0, 0.0, 0.0], ["Pa", 0.5, 0.5, 0.0, 1.58], ["I", 0.0, 0.6756, -1.937, -0.02], ["I", 0.5, 0.1619, -1.691, -0.02], ["I", 0.5, 0.8381, 1.691, -0.02], ["I", 0.0, 0.3244, 1.937, -0.02]], "relaxed_in": "r²SCAN+rVV10"}, "bulk_crystal": {"cell": {"a": 16.333, "b": 4.14, "c": 7.6, "beta": 119.4}, "sites": [["Li", "2a", 0, 0, 0], ["Pa", "2d", 0, 0.5, 0.5], ["I", "4i", 0.1345, 0, 0.464], ["I", "4i", 0.3796, 0, 0.0362]], "relaxed_in": "r²SCAN+rVV10", "starting_structure": "a calculated one from the Alexandria database"}}, "values": {"exfoliation_energy_meV_per_Å2": 12.0, "exfoliation_energy_meV_per_atom": 63, "exfoliation_energy_from_a_better_stacking_meV_per_Å2": 12.4, "layer_band_gap_eV": 0.56, "layer_gap_is_direct": null, "layer_least_direct_gap_within_one_spin_eV": 0.57, "layer_least_direct_gap_at": "S", "layer_band_gap_hse06_eV": 0.84, "layer_band_gap_with_spin_orbit_eV": 0.39, "layer_ionisation_energy_eV": 4.29, "layer_electron_affinity_eV": 3.73, "layer_magnetic_order": "ferromagnetic", "layer_net_moment_μB_per_formula_unit": 2.0, "layer_thickness_between_outermost_nuclei_Å": 3.87, "layer_strain_when_freed_percent": {"least": -0.1, "greatest": 0.2}, "layer_spacing_in_the_crystal_Å": 7.11, "shortest_contact_between_layers_Å": 4.1}, "ground_state": {"method": "r²SCAN+rVV10", "program": "dft", "energy_above_hull_meV_per_atom": 38, "magnetic_order": "ferromagnetic", "kind_of_order_is_decided_in_this_method": false}, "notes_on_the_results": {"notes": ["By an estimate from runs of rigid layers, the crystal would gain 0.4 meV/Å² by sliding its layers to another stacking.", "The layer's gap comes out indirect, with its valence top at X and its conduction bottom at S, but by under 0.1 eV, too little for the method to settle.", "In HSE06, by the DFT code, at the same positions and without spin–orbit coupling, the layer's gap is 0.84 eV. The crystal's gap in HSE06 is 0.82 eV.", "In the DFT code's r²SCAN+rVV10, the layer's gap is 0.39 eV with spin–orbit coupling and 0.56 eV without. The gaps alone don't show whether it has inverted the bands. The run with the coupling was started with the spins along the layer's normal.", "The layer keeps about the crystal's gap, which suggests that its f electrons fill the same orbitals. If they don't, the exfoliation energy may be far off.", "The remaining notes are on the crystal's structure and ground state.", "The crystal's relaxation moved far from the starting structure.", "The ground state's moments on protactinium are the spins alone, without the orbital moments that spin–orbit coupling brings. The real moments on protactinium, and their order, may be quite different, or they may vanish.", "The magnetic order is undecided, since the lowest states are too close to rank with confidence.", "The gap depends on the order: in r²SCAN+rVV10 and on the same k-points, another state, with opposed spins and no net moment, has a gap that is 0.14 eV wider."]}, "run_times": {"this_property": ["r²SCAN+rVV10 single point, 7 runs (6 atoms, 192 k-points, spin-polarised): 7 to 42 s each on 16 vCPUs, summing to 2.5 min.", "r²SCAN+rVV10 single point, 2 runs (6 atoms, 32 k-points, spin-polarised, cell with vacuum): 52 to 57 s each on 4 vCPUs (Intel Xeon).", "r²SCAN+rVV10 relaxation in a fixed cell, 4 runs (6 atoms, 32 k-points, spin-polarised, cell with vacuum): from 20 s to 26 s (both of those: 4 steps) on 16 vCPUs (Intel Xeon), summing to 87 s.", "r²SCAN+rVV10 single point with band energies, 7 runs (6 atoms, spin-polarised, cell with vacuum): from 10 s to 27 s (both of those: 32 k-points, bands at 31 k-points) on 16 vCPUs, summing to 2.1 min.", "HSE06 single point with band energies, 2 runs (6 atoms, 18 k-points, bands at 4 k-points, spin-polarised): 4.2 to 5.1 min each on 32 vCPUs (Intel Xeon).", "HSE06 single point with band energies, 2 runs (6 atoms, 36 k-points, bands at 5 k-points, spin-polarised): 93 s to 2.0 min each on 16 vCPUs (AMD EPYC).", "PBEsol+U single point, 4 runs (6 atoms, spin-polarised): from 13 s (15 k-points) to 4.5 min (6 k-points, cell with vacuum) on 4 vCPUs (Intel Xeon), summing to 5.2 min.", "PBEsol+U search for the lowest filling of the orbitals, 2 runs (6 atoms, spin-polarised, light settings): 12 s (15 k-points) and 4.5 min (6 k-points, cell with vacuum) on 4 vCPUs (Intel Xeon).", "r²SCAN+rVV10+SOC single point with band energies, 2 runs (6 atoms, 24 k-points, cell with vacuum): 20 s (bands at 18 k-points) and 64 s (with a search for the band edges over many further k-points) on 16 vCPUs (Intel Xeon).", "Together these used 8.7 vCPU-hours."]}}